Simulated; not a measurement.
{"formula": "YPd4Au3", "space_group": "Pmma", "property": "Bader charges", "method": {"name": "r²SCAN, with Bader's analysis of the density", "program": "our DFT code", "known_error": "In our tests on over 100 crystals, our DFT code's and VASP's mean charges of an element differed by 0.01 e in the median, and by about 0.3 e at most, in perchlorates, where our DFT code's match a calculation with all the electrons."}, "notes": ["Sites are numbered by element in the order of the structure's list, and are given only where an element's atoms differ by 0.05 e or more.", "A Bader charge is not an oxidation state: in a salt it's usually smaller, and in an alloy it also counts how the atoms share the space.", "Our own script averages the atoms' charges, and gives any maximum of the density on a bond between two like atoms of a non-metal or metalloid to those atoms.", "Electrons between the atoms, as in an electride, count as an atom's unless the density has a maximum there.", "The values leave out spin–orbit coupling."], "structure": {"cell": {"a": 9.305, "b": 6.015, "c": 4.89}, "sites": [["Y", "2a", 0, 0, 0], ["Pd", "4h", 0, 0.2557, 0.5], ["Pd", "4k", 0.25, 0.2614, 0.1408], ["Au", "2b", 0, 0.5, 0], ["Au", "2e", 0.25, 0, 0.6053], ["Au", "2f", 0.25, 0.5, 0.6449]], "relaxed_in": "r²SCAN", "starting_structure": "a calculated one from the Alexandria database"}, "values": {"mean_charges_e": {"Y": 1.79, "Pd": -0.22, "Au": -0.31}, "charges_of_unlike_sites_e": {"Au1": -0.37, "Au2": -0.42, "Au3": -0.13}, "mean_basin_volumes_Å3": {"Y": 13.3, "Pd": 16.8, "Au": 18.8}}, "ground_state": {"method": "r²SCAN", "program": "our DFT code", "energy_above_hull_meV_per_atom": 24, "magnetic_order": "none"}, "run_times": {"this_property": ["Our DFT code, r²SCAN single point with Bader charges (16 atoms, 336 k-points): 18 s on 16 vCPUs (AMD EPYC)."]}}